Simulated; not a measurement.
{"formula": "Ta3NbFe8", "space_group": "R3m", "property": "relaxed structure and formation energy", "method": {"name": "r²SCAN", "program": "dft", "known_error": "On magnetic metals in our tests, it missed measured formation enthalpies by 0.08 eV per atom and volumes by 2% on average. Its competing phases and elements may have used any of our builds. Put on one zero, their energies agreed within 0.13 meV per atom in nine of ten, but about one magnetic run in fifty ended in another state."}, "notes": ["A learned potential took the relaxation's first steps, and DFT finished it. No distortion of lower symmetry was looked for, except any that an order of spins or orbitals brings, so the crystal may be unstable against one.", "The values with spin–orbit coupling rest on a further run, with no atom moved and the spins started along c. All the others leave it out.", "The hull is built from a list of measured and predicted phases of these elements, in the same method. Most of those were relaxed by a learned potential and then loosely by DFT, which in a few left the potential's cell as it was.", "In our tests the cohesive energies of 22 transition metals missed by 0.4 eV per atom on average, and a compound carries its elements' errors in proportion.", "The states at the Fermi level are averaged over about 0.1 eV.", "A label such as Ta1 counts that element's sites, in the structure's order.", "The formation energy is relative to bcc Ta, bcc Nb and ferromagnetic bcc Fe.", "Our list of phases has no other structure of this formula, so none was compared.", "r²SCAN puts the magnetic metals Cr, Fe and Co too low in energy beside many of their compounds, so one that has been made can seem unstable, most of all where that element is among its competing phases. In our tests, the formation energies of CoSb, Co₂P, Zr₂Co, HfCo₂, FeGe, FeSi and Cr₃Si lay about 0.1 to 0.2 eV per atom above measured ones, but those of Pt's alloys with Cr or Fe (CrPt₃, FePt, FePt₃ and Fe₃Pt) lay about as far below.", "r²SCAN can give a metal moments that are too large, or that the real one lacks, and can choose the wrong order."], "values": {"formation_energy_eV_per_atom": -0.065, "energy_above_hull_meV_per_atom": 4, "cohesive_energy_eV_per_atom": 5.7, "band_gap_eV": 0.0, "states_at_fermi_level_per_eV_per_atom": 0.99, "unenhanced_sommerfeld_coefficient_mJ_per_K2_per_mol_of_atoms": 2.34, "density_g_per_cm3": 11.11, "volume_Å3_per_atom": 13.48, "magnetic_order": "ferromagnetic", "kind_of_order_is_decided_in_this_method": true, "net_moment_μB_per_formula_unit": 16.99, "formation_energy_with_spin_orbit_eV_per_atom": -0.07, "band_gap_with_spin_orbit_eV": 0.0, "states_at_fermi_level_with_spin_orbit_per_eV_per_atom": 0.95, "dimensions_of_bonding": 3, "is_polar": true, "nearest_neighbours_Å": {"Fe–Fe": 2.42, "Ta–Fe": 2.83, "Nb–Fe": 2.85}, "neighbours": {"Ta1": "12 Fe (6 at 2.84 and 6 at 2.86 Å), 3 Nb at 2.97 Å and 1 Ta at 2.98 Å", "Ta2": "12 Fe (9 at 2.84 and 3 at 2.85 Å) and 4 Ta at 2.98 Å", "Ta3": "12 Fe (6 at 2.83 and 6 at 2.85 Å), 1 Nb at 2.96 Å and 3 Ta at 2.98 Å", "Nb": "12 Fe at 2.85 Å and 4 Ta (1 at 2.96 and 3 at 2.97 Å)", "Fe1": "6 Fe at 2.43 Å, 3 Ta at 2.84 Å and 3 Nb at 2.85 Å [icosahedron]", "Fe2": "6 Fe at 2.42 Å and 6 Ta at 2.85 Å [icosahedron]", "Fe3": "6 Fe (1 at 2.42 and 5 at 2.43 Å), 5 Ta (2 at 2.84, 1 at 2.85 and 2 at 2.86 Å) and 1 Nb at 2.85 Å [icosahedron]", "Fe4": "6 Fe (3 at 2.42 and 3 at 2.43 Å), 4 Ta (2 at 2.83 and 2 at 2.84 Å) and 2 Nb at 2.85 Å [icosahedron]"}, "lowest_mixture_of_other_formulas": [{"formula": "TaFe2", "space_group": "P6_3/mmc", "share_of_atoms": 0.75, "formation_energy_eV_per_atom": -0.083, "structure_is_from": "the Materials Project"}, {"formula": "Nb6Fe7", "space_group": "R-3m", "share_of_atoms": 0.141, "formation_energy_eV_per_atom": -0.033, "structure_is_from": "the Materials Project"}, {"formula": "NbFe5", "space_group": "F-43m", "share_of_atoms": 0.109, "formation_energy_eV_per_atom": -0.019, "structure_is_from": "Alexandria"}], "energy_above_that_mixture_meV_per_atom": 4}, "structure": {"cell": {"a": 4.854, "c": 23.778}, "sites": [["Ta", "3a", 0, 0, 0], ["Ta", "3a", 0, 0, 0.1254], ["Ta", "3a", 0, 0, 0.501], ["Nb", "3a", 0, 0, 0.6255], ["Fe", "3a", 0, 0, 0.3129], ["Fe", "3a", 0, 0, 0.813], ["Fe", "9b", 0.1665, 0.8335, 0.3967], ["Fe", "9b", 0.1669, 0.8331, 0.896]], "relaxed_in": "r²SCAN", "before_relaxation": {"source": "a guess, made by putting other elements into another crystal's structure, and relaxing or resizing it with learned potentials", "space_group": "R3m", "cell": {"a": 4.849, "c": 23.742}, "sites": [["Ta", "3a", 0, 0, 0], ["Ta", "3a", 0, 0, 0.1251], ["Ta", "3a", 0, 0, 0.5012], ["Nb", "3a", 0, 0, 0.6263], ["Fe", "3a", 0, 0, 0.3132], ["Fe", "3a", 0, 0, 0.8132], ["Fe", "9b", 0.1662, 0.8338, 0.397], ["Fe", "9b", 0.167, 0.833, 0.8959]]}}, "notes_on_the_results": {"notes": ["The relaxed crystal is itself among the listed phases, one built by analogy with a form of TiTa₃Fe₈."]}, "run_times": {"relaxation_and_ground_state": ["The learned potential PET-OMat, first guess at the structure, which DFT may not use (12 atoms): 8 s on 4 vCPUs (AMD EPYC).", "r²SCAN single point, 3 runs (12 atoms, spin-polarised): from 49 s (64 k-points) to 78 s (256 k-points, light settings) on 4 vCPUs (AMD EPYC), summing to 3.4 min.", "r²SCAN relaxation, 7 runs (spin-polarised): from 25 s (12 atoms, 256 k-points, 6 steps) to 93 s (12 atoms, 256 k-points, 9 steps) on 16 vCPUs (AMD EPYC), summing to 4.8 min.", "r²SCAN single point, 14 runs (12 atoms, 256 k-points, light settings): from 14 s to 72 s (spin-polarised) on 4 vCPUs (AMD EPYC), summing to 9.3 min.", "r²SCAN single point, 15 runs (spin-polarised): from 19 s to 45 s (both of those: 24 atoms, 128 k-points, light settings) on 16 vCPUs (AMD EPYC), summing to 6.4 min.", "r²SCAN single point with band energies (12 atoms, 784 k-points, bands at 154 k-points, spin-polarised): 51 s on 16 vCPUs (AMD EPYC).", "r²SCAN single point with density of states (12 atoms, 108 k-points, 864-point k-mesh for the density of states, spin-polarised): 20 s on 16 vCPUs (AMD EPYC).", "r²SCAN+SOC single point with density of states (12 atoms, 108 k-points, 864-point k-mesh for the density of states): 54 s on 16 vCPUs (AMD EPYC).", "Together these used 4.4 vCPU-hours."]}}